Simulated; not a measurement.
{"formula": "MgAu3", "space_group": "Cmcm", "property": "electric field gradients and quadrupole couplings", "method": {"name": "r²SCAN", "program": "dft", "known_error": "These runs use's own PAW data, which differ from the ground state's."}, "notes": ["The gradients are for atoms at rest. Vzz is the tensor's principal value of largest size. A coupling is the size of eQVzz/h, for the isotope's tabulated quadrupole moment Q (Stone, IAEA, INDC(NDS)-0833, 2021). A site's number counts its element's sites in the structure's order.", "Spin–orbit coupling is left out, which can move the gradients at and beside Au. In our tests it moved some heavy elements' by next to nothing, and Bi's in Bi₂Se₃ by over half."], "caution": "Some of these results are doubtful; see the notes after them.", "structure": {"cell": {"a": 5.793, "b": 20.076, "c": 9.493}, "sites": [["Mg", "4c", 0, 0.0404, 0.25], ["Mg", "4c", 0, 0.7934, 0.25], ["Mg", "8f", 0, 0.3762, 0.0011], ["Au", "4c", 0, 0.2917, 0.25], ["Au", "4c", 0, 0.5442, 0.25], ["Au", "8d", 0.25, 0.25, 0], ["Au", "8e", 0.2482, 0, 0], ["Au", "8f", 0, 0.1259, 0.0016], ["Au", "8g", 0.2524, 0.1667, 0.25], ["Au", "8g", 0.25, 0.4163, 0.25]], "relaxed_in": "r²SCAN", "starting_structure": "a measured one from the Crystallography Open Database"}, "values": {"sites": {"Mg1": {"Vzz_1e21_V_per_m2": 0.08, "asymmetry": 0.14, "isotope": "25Mg", "quadrupole_coupling_size_MHz": 0.39, "highest_NQR_line_MHz": 0.116}, "Mg2": {"Vzz_1e21_V_per_m2": 0.25, "asymmetry": 0.08, "isotope": "25Mg", "quadrupole_coupling_size_MHz": 1.21, "highest_NQR_line_MHz": 0.364}, "Mg3": {"Vzz_1e21_V_per_m2": -0.27, "asymmetry": 0.01, "isotope": "25Mg", "quadrupole_coupling_size_MHz": 1.29, "highest_NQR_line_MHz": 0.387}, "Au1": {"Vzz_1e21_V_per_m2": 5.86, "asymmetry": 0.81, "Vzz_axis": "along a (towards a neighbouring Mg)", "isotope": "197Au", "quadrupole_coupling_size_MHz": 77.5, "highest_NQR_line_MHz": 42.7}, "Au2": {"Vzz_1e21_V_per_m2": -8.31, "asymmetry": 0.71, "Vzz_axis": "along b", "isotope": "197Au", "quadrupole_coupling_size_MHz": 110, "highest_NQR_line_MHz": 59.3}, "Au3": {"Vzz_1e21_V_per_m2": -11.6, "asymmetry": 0.11, "Vzz_axis": "at 44° to its shortest bond (to Au)", "isotope": "197Au", "quadrupole_coupling_size_MHz": 153, "highest_NQR_line_MHz": 76.7}, "Au4": {"Vzz_1e21_V_per_m2": 5.58, "asymmetry": 0.31, "Vzz_axis": "at 90° to its shortest bond (to Au)", "isotope": "197Au", "quadrupole_coupling_size_MHz": 73.8, "highest_NQR_line_MHz": 37.5}, "Au5": {"Vzz_1e21_V_per_m2": -11.7, "asymmetry": 0.12, "Vzz_axis": "at 45° to its shortest bond (to Au)", "isotope": "197Au", "quadrupole_coupling_size_MHz": 154, "highest_NQR_line_MHz": 77.4}, "Au6": {"Vzz_1e21_V_per_m2": 6.95, "asymmetry": 0.94, "Vzz_axis": "towards a neighbouring Mg", "isotope": "197Au", "quadrupole_coupling_size_MHz": 91.9, "highest_NQR_line_MHz": 52.3}, "Au7": {"Vzz_1e21_V_per_m2": -2.48, "asymmetry": 0.58, "Vzz_axis": "along a (towards a neighbouring Au)", "isotope": "197Au", "quadrupole_coupling_size_MHz": 32.8, "highest_NQR_line_MHz": 17.3}}}, "ground_state": {"method": "r²SCAN", "program": "dft", "energy_above_hull_meV_per_atom": 0, "magnetic_order": "none"}, "notes_on_the_results": {"notes": ["At Au4, a coarser mesh of k-points changes the gradient by 5%.", "At Au7, a coarser mesh of k-points changes the gradient by 18%.", "By Löwdin's projections in the DFT code, Au2's d orbitals hold 9.80 electrons, and dxy + dx²−y² − (dxz + dyz)/2 − dz² is +0.01, with z along the axis of Vzz; Au3's d orbitals hold 9.79 electrons, and dxy + dx²−y² − (dxz + dyz)/2 − dz² is +0.02, with z along the axis of Vzz; Au5's d orbitals hold 9.79 electrons, and dxy + dx²−y² − (dxz + dyz)/2 − dz² is +0.02, with z along the axis of Vzz. These counts move charge from anions to cations, so they compare only between sites with like neighbours, and to about 0.03 electron. A positive imbalance makes Vzz more positive, but uneven p orbitals, which aren't counted, often outweigh it.", "The gradient at Au1, Au2, Au3, Au4, Au5, Au6 and Au7 is less sure than the known error says. Those of linear gold(I) were 11 to 38% too small, and those of square-planar gold(III) up to 1.9 mm/s off, most of all where the measured one is near zero.", "At Mg1, Mg2 and Mg3, a coarser mesh of k-points may change the gradient by up to a quarter, or by 0.04 × 10²¹ V/m² where it is small.", "Where the asymmetry is near 1, Vzz's sign and axis say little."]}, "run_times": {"this_property": ["r²SCAN single point with electric field gradients (32 atoms, 192 k-points): 78 s on 16 vCPUs (Intel Xeon).", "r²SCAN single point with electric field gradients on a coarser k-mesh as a check (32 atoms, 120 k-points): 2.2 min on 4 vCPUs (Intel Xeon).", "r²SCAN single point (32 atoms, 162 k-points): 44 s on 16 vCPUs (AMD EPYC).", "Together these used 42 vCPU-minutes."]}}